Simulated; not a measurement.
{"formula": "Sr2ScGaS5", "space_group": "Cmc2_1", "property": "point defect", "of": {"defect": "Pm on Sr's site", "site": ["Sr", "4a", 0, 0.1299, 0.3634]}, "method": {"name": "r²SCAN supercell at one k-point, searched from several starting structures in PBEsol, corrected for its size, and set against HSE06's band edges, with the 4f electrons of Pm held in the core, as many as Pm³⁺ has", "program": "VASP 6.6.1, with our DFT code for the band edges and the permittivity, and pydefect 0.10.1 for the correction", "known_error": "This sort of defect wasn't checked systematically, but donors' levels deeper than 0.1 eV were 0.4 eV from measured ones on average, and anion vacancies' 0.6 eV; any level at which the 4f shell of Pm gains or loses an electron is missing, and so is any charge that needs one; formation energies were 0.5 eV off for Schottky and Frenkel pairs, nearly all in halides, and a like calculation of neutral oxygen vacancies was 0.8 eV off."}, "notes": ["Charges from +1 to −1 were calculated, in a supercell of 54 atoms whose images lie 10.5 Å apart. There, at one mean-value k-point, away from Γ, VASP relaxed eleven defect structures with PBEsol, and then, with r²SCAN, the best at each charge that the defect held. A relaxation stops, often at its first step in the second functional, once it is predicted to gain under 4 meV more in the first or 8 meV in the second, and that gain is counted. One that runs out of steps may have up to 50 meV left. The size correction (after Kumagai and Oba) uses a static permittivity of 12.9 to 14.4 by axis. Of two sites it is on the one that is lowest at a charge of +1, by 0.06 eV in PBEsol. Its other charges were started only there, and on another site its levels may differ.", "The remaining notes are on the crystal's structure and ground state.", "The gap in r²SCAN is typically 20 to 30% too narrow, by our tests."], "caution": "Some of these results are doubtful; see the notes after them.", "values": {"host_band_gap_eV": 2.93, "stable_charges": [1, 0], "further_charges_may_be_stable": true, "transition_levels": [{"charges": "+1/0", "above_valence_band_eV": null, "below_conduction_band_eV": null}], "formation_energy_with_fermi_level_at_valence_band_top_eV": {"+1": -1.93, "0": null}, "formation_energy_with_fermi_level_in_mid_gap_eV": -0.47, "growth_for_these_energies": {"favours_the_defect": "most", "chemical_potentials_from_elements_at_0_K_eV": {"Pm": -3.64, "Sr": -3.35}, "in_equilibrium_with": ["the phases into which the crystal would decompose, in its place", "elemental Ga", "solid SrS from the Materials Project", "solid SrGa₂S₄ from the Materials Project", "solid SrSc₂S₄ from the Materials Project", "solid Pm₃ScS₆ (structure by analogy)"]}, "unpaired_electrons_outside_4f_shells": {"+1": 0, "0": 1}}, "structure": {"cell": {"a": 3.861, "b": 17.436, "c": 12.265}, "sites": [["Sr", "4a", 0, 0.1177, 0], ["Sr", "4a", 0, 0.1299, 0.3634], ["Sc", "4a", 0, 0.2101, 0.6566], ["Ga", "4a", 0, 0.4404, 0.2476], ["S", "4a", 0, 0.0502, 0.6421], ["S", "4a", 0, 0.2919, 0.0191], ["S", "4a", 0, 0.3131, 0.3046], ["S", "4a", 0, 0.3509, 0.678], ["S", "4a", 0, 0.4989, 0.9062]], "relaxed_in": "r²SCAN", "starting_structure": "a calculated one from the Alexandria database"}, "ground_state": {"method": "r²SCAN", "program": "our DFT code", "energy_above_hull_meV_per_atom": 13, "magnetic_order": "none"}, "notes_on_the_results": {"notes": ["Aligned by the mean electrostatic potential, HSE06's valence-band top lies 0.39 eV below r²SCAN's, and its conduction-band bottom 0.26 eV above r²SCAN's, whose gap is 2.29 eV with the supercell's settings. Unless it is said below, a deep level stays put while those edges move, so its depth changes by that edge's shift.", "It isn't known whether the defect can turn negative.", "At a charge of +1, it has 7 S at 2.87 to 3.21 Å, where Sr had 7 S at 3.00 to 3.27 Å. At a charge of 0 the defect has the localised electron. 30% of its orbital is on one Ga, with 16% in all on two more Ga and 15% in all on two S nearby. The first Ga's 4 bonds to S, of 2.23 to 2.33 Å, lengthen by between 0.06 and 0.16 Å. The Ga moves 0.22 Å relative to those neighbours.", "These energies put the crystal 13 meV per atom above its competing phases of other formulas, which is within the functional's error, so it is taken as level with them, which narrows the chemical potentials' range or fixes them.", "The 4f electrons of Pm are held in the core, so any band edge, level or trapping that they would bring is left out. At a charge of −1 the extra electrons spread widely from each of the search's usual starting structures that settled in PBEsol, whose conduction band lies too low. So four distorted starting structures were relaxed again at a k-point where that band lies 0.53 eV higher. None gave a settled structure with those electrons localised in the gap. A DX centre isn't ruled out.", "These further numbers aren't settled. The distortion that traps the electron costs 0.57 eV, so that its light would peak at 2.27 eV.", "At a charge of 0 the electron is loosely trapped. In our tests such ones came out up to 1.1 eV deeper than in HSE06, so that charge's energy and levels aren't settled.", "These numbers aren't settled, and are only for information. With the Fermi level at the valence-band top, the formation energy came out at 0.91 eV at a charge of 0. A localised carrier's energy is from an orbital of the distorted cell without it, and moves with its band edge from r²SCAN to HSE06. Counted from the valence-band top, the runs put the level (+1/0) at 2.84 eV.", "With the Fermi level less than 1.93 eV above the valence-band top its energy is below zero, so it would form until it had pushed the Fermi level back.", "Only the nearest neighbours are listed, so longer bonds may be left out. HSE06 often makes so wide a gap too narrow, by a few tenths of an eV or, in the widest, by over 2 eV, so levels may lie further from one edge or both than is given, and one just inside the true gap may be missed. The edges' error also passes into the formation energies of charged states, and of those with a shallow or localised carrier."]}, "run_times": {"this_property": ["Our DFT code, r²SCAN single point (18 atoms, 24 k-points): 8 s on 4 vCPUs (AMD EPYC).", "Our DFT code, HSE06 single point (18 atoms, 24 k-points): 2.7 min on 16 vCPUs (Intel Xeon).", "Our DFT code, r²SCAN single point with band energies (18 atoms, 81 k-points, bands at 4 k-points): 87 s on 4 vCPUs (Intel Xeon).", "Our DFT code, r²SCAN DFPT Γ-point phonons, permittivity and Born charges with their ground state (18 atoms, 40 k-points, further k-points of its own for the field's response): 88 s on 16 vCPUs (AMD EPYC).", "pydefect, finite-size charge corrections, 20 runs: 2 to 4 s each on 4 vCPUs (AMD EPYC), summing to 50 s.", "Its runs, timed or not, include those on the perfect crystal, and any on an element, but not those behind its hull of competing phases."]}}